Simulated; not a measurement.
{"material": "amorphous Si₀.₉Mg₀.₁O₁.₉ on SiGe₃", "family": "amorphous insulators on silicon, germanium and other cubic channels", "design": {"channel": "SiGe3", "host": "Si", "guest": "Mg", "share": 0.1, "nitrogen": 0}, "what": "one cell of amorphous Si₀.₉Mg₀.₁O₁.₉", "formula": "Mg4O76Si36", "method": "Quenched from the melt with the learned potential PET-MAD, which also gave the vibrations, and relaxed with its cell in r²SCAN (our DFT code). The gap with vibrations is from one snapshot, so its difference from the gap at rest is noisy. A gap is at Γ. It passes over one filled level for every 20 anions, and up to as many empty ones that are spread over fewer than ten atoms. The optical permittivity is from r²SCAN in VASP.", "check_against_measurements": {"summary": "This method failed its check, against internal photoemission from one group on 12 channels and photoemission from seven groups on silicon. Between channels, a change in the insulator's conduction edge over the channel's valence edge was 0.68 eV off (root mean square), where 0.5 was allowed and predicting no change gives 0.70. A change of insulator was 0.69 eV off for electrons, against 0.64, and 0.87 for holes, against 0.92. Without silica, both were about twice as far off as predicting no change. Against internal photoemission, the conduction edges of insulators other than silica lay 0.5 eV too low on silicon, on average, and 0.5 eV too high on germanium. Barriers for holes were 0.7 eV too high on average, and Al₂O₃'s and HfO₂'s on silicon 0.9 to 2.3 eV too high. Nine of the alloy channels weren't compared, SiGe among them. The channel's gap, which the barrier for electrons subtracts, is unchecked, as are the density, the permittivity and the bonds.", "properties": {}}, "caveats": ["By our own rule, a cell is partly crystallised if its cations' strongest Bragg peak is over half a perfect crystal's. Glassy ones have 0.15 to 0.4 of it, and some lie between.", "The hybrid's gaps of these glasses can miss those of real films by about 2 eV either way. Silica's is 9.9 eV against a measured 8.9 (Afanas'ev and Stesmans, 2000)."], "quench_ps": 13.8, "partly_crystallised": false, "density_g_cm3": 2.393, "optical_permittivity_zz": 2.251, "gap_ev": {"r2scan": 5.432, "hse06": 6.542, "dielectric_dependent_pbe0": 9.308, "dielectric_dependent_pbe0_with_vibrations": 9.136}, "cations": {"Mg": {"anions_around": 4.5, "median_bond_angstrom": 2.121}, "Si": {"anions_around": 4.028, "median_bond_angstrom": 1.624}}, "largest_force_left_ev_angstrom": 0.034, "structure_from_learned_potential": {"lattice_angstrom": [[11.757, 0.0, 0.0], [0.0, 11.757, 0.0], [0.0, 0.0, 11.757]], "sites_fractional": [["O", 0.6595, 0.1112, 0.0365], ["Si", 0.9133, 0.199, 0.4612], ["O", 0.0986, 0.9739, 0.5992], ["Si", 0.9604, 0.0124, 0.6088], ["Si", 0.1267, 0.0703, 0.1987], ["O", 0.7019, 0.4832, 0.3067], ["O", 0.9385, 0.1469, 0.5865], ["Si", 0.4539, 0.196, 0.1998], ["Mg", 0.5155, 0.9916, 0.3868], ["O", 0.2492, 0.2242, 0.909], ["O", 0.8271, 0.6543, 0.6852], ["O", 0.5599, 0.8442, 0.3566], ["O", 0.3108, 0.7349, 0.8589], ["O", 0.613, 0.9866, 0.8526], ["Si", 0.2672, 0.2057, 0.0424], ["O", 0.9135, 0.2465, 0.0249], ["O", 0.8414, 0.8757, 0.3197], ["Si", 0.6533, 0.0686, 0.1654], ["O", 0.8659, 0.8648, 0.091], ["O", 0.3572, 0.0042, 0.4532], ["O", 0.216, 0.236, 0.6982], ["Si", 0.5289, 0.2995, 0.5287], ["O", 0.4455, 0.6168, 0.6843], ["Si", 0.1975, 0.7118, 0.778], ["O", 0.2186, 0.017, 0.2856], ["O", 0.2395, 0.3223, 0.1072], ["Si", 0.6579, 0.5152, 0.4317], ["Mg", 0.8325, 0.5751, 0.2414], ["O", 0.0298, 0.2009, 0.8386], ["Si", 0.4173, 0.7482, 0.6463], ["O", 0.001, 0.6448, 0.2903], ["Mg", 0.6754, 0.3763, 0.1823], ["Si", 0.334, 0.6451, 0.1941], ["O", 0.9616, 0.0374, 0.9771], ["O", 0.192, 0.4131, 0.5757], ["Si", 0.6249, 0.3145, 0.7595], ["O", 0.1088, 0.4888, 0.1634], ["O", 0.5321, 0.3036, 0.1983], ["O", 0.5153, 0.7876, 0.9251], ["O", 0.5075, 0.8357, 0.7079], ["Si", 0.0958, 0.9494, 0.7414], ["O", 0.8662, 0.4239, 0.1702], ["Si", 0.7823, 0.8375, 0.1978], ["O", 0.7849, 0.25, 0.4477], ["Si", 0.1226, 0.2616, 0.3633], ["O", 0.564, 0.2009, 0.4313], ["Si", 0.0223, 0.7142, 0.9528], ["Si", 0.0825, 0.6223, 0.1786], ["O", 0.2848, 0.7868, 0.6608], ["O", 0.1142, 0.8082, 0.4215], ["O", 0.4067, 0.6872, 0.3009], ["O", 0.5261, 0.0739, 0.2239], ["Si", 0.7718, 0.4532, 0.8894], ["Si", 0.2882, 0.0941, 0.3773], ["O", 0.1829, 0.1031, 0.0777], ["O", 0.1969, 0.3692, 0.325], ["O", 0.7705, 0.524, 0.5144], ["O", 0.9115, 0.0852, 0.3797], ["O", 0.7162, 0.1691, 0.2469], ["Si", 0.9261, 0.1548, 0.9203], ["O", 0.3341, 0.4268, 0.7451], ["O", 0.8719, 0.9367, 0.5363], ["O", 0.3289, 0.5065, 0.1995], ["O", 0.2014, 0.6895, 0.1955], ["O", 0.3633, 0.1855, 0.3043], ["O", 0.8008, 0.1318, 0.8637], ["O", 0.1088, 0.8193, 0.7664], ["O", 0.4228, 0.7597, 0.5085], ["O", 0.0609, 0.843, 0.9898], ["Si", 0.1198, 0.5301, 0.5891], ["Si", 0.7927, 0.6893, 0.8124], ["Si", 0.692, 0.1705, 0.3854], ["O", 0.9053, 0.4514, 0.9324], ["O", 0.3875, 0.6901, 0.0761], ["O", 0.7508, 0.3674, 0.7838], ["O", 0.6889, 0.94, 0.1794], ["O", 0.395, 0.1714, 0.0768], ["O", 0.5693, 0.4199, 0.4808], ["Si", 0.4121, 0.6956, 0.942], ["Si", 0.9802, 0.9299, 0.0581], ["Si", 0.4396, 0.5111, 0.7744], ["Si", 0.5001, 0.7313, 0.3941], ["O", 0.1758, 0.6061, 0.6882], ["O", 0.5882, 0.6328, 0.4324], ["O", 0.1781, 0.0392, 0.8027], ["O", 0.1212, 0.6509, 0.8856], ["O", 0.7279, 0.388, 0.0092], ["O", 0.1285, 0.5914, 0.4663], ["O", 0.9827, 0.509, 0.6107], ["O", 0.9027, 0.7199, 0.8858], ["O", 0.1966, 0.1754, 0.4433], ["O", 0.5467, 0.426, 0.7698], ["O", 0.9991, 0.6524, 0.075], ["Si", 0.165, 0.1776, 0.8118], ["Si", 0.8755, 0.5909, 0.5746], ["Mg", 0.2364, 0.869, 0.5113], ["Si", 0.2868, 0.3428, 0.646], ["O", 0.0826, 0.1898, 0.2519], ["O", 0.4414, 0.5659, 0.9006], ["O", 0.5966, 0.2122, 0.8473], ["O", 0.6089, 0.2615, 0.6343], ["O", 0.3955, 0.3001, 0.5667], ["O", 0.727, 0.5799, 0.8692], ["O", 0.7016, 0.0343, 0.4202], ["Si", 0.5835, 0.8527, 0.8238], ["Si", 0.6683, 0.1054, 0.898], ["O", 0.9595, 0.9847, 0.7445], ["O", 0.926, 0.6858, 0.4878], ["Si", 0.8721, 0.3755, 0.0456], ["Si", 0.8318, 0.9743, 0.4097], ["Si", 0.0469, 0.6934, 0.4182], ["Si", 0.2221, 0.4205, 0.1993], ["O", 0.7511, 0.7085, 0.201], ["O", 0.0054, 0.2936, 0.4287], ["O", 0.0323, 0.9757, 0.1767], ["O", 0.7061, 0.7941, 0.8077]]}, "structure_after_r2scan": {"lattice_angstrom": [[11.656, -0.282, 0.028], [-0.282, 11.634, -0.122], [0.028, -0.122, 11.902]], "sites_fractional": [["O", 0.6582, 0.1119, 0.0378], ["Si", 0.9169, 0.2003, 0.4648], ["O", 0.0981, 0.9747, 0.6], ["Si", 0.9597, 0.0104, 0.6069], ["Si", 0.1268, 0.0694, 0.198], ["O", 0.7082, 0.4875, 0.3187], ["O", 0.9406, 0.1463, 0.5872], ["Si", 0.4574, 0.1963, 0.2017], ["Mg", 0.5146, 0.9954, 0.391], ["O", 0.2576, 0.2208, 0.9088], ["O", 0.846, 0.6607, 0.689], ["O", 0.5678, 0.8486, 0.3722], ["O", 0.3112, 0.7344, 0.8588], ["O", 0.6165, 0.9873, 0.8505], ["Si", 0.2707, 0.2051, 0.0415], ["O", 0.9141, 0.2594, 0.0275], ["O", 0.8349, 0.8771, 0.3134], ["Si", 0.651, 0.0666, 0.1644], ["O", 0.8576, 0.8614, 0.0869], ["O", 0.3538, 0.0064, 0.4515], ["O", 0.2104, 0.2282, 0.6985], ["Si", 0.5242, 0.2919, 0.5283], ["O", 0.4471, 0.6136, 0.6844], ["Si", 0.1965, 0.7113, 0.7765], ["O", 0.2162, 0.0158, 0.2833], ["O", 0.2384, 0.3224, 0.104], ["Si", 0.6547, 0.5153, 0.4396], ["Mg", 0.8345, 0.5865, 0.2506], ["O", 0.0331, 0.203, 0.8467], ["Si", 0.4189, 0.7437, 0.6459], ["O", 0.0063, 0.6429, 0.2903], ["Mg", 0.6777, 0.3947, 0.1819], ["Si", 0.341, 0.6509, 0.1903], ["O", 0.9519, 0.0437, 0.9848], ["O", 0.1881, 0.4054, 0.574], ["Si", 0.6202, 0.3122, 0.7587], ["O", 0.1102, 0.4885, 0.1618], ["O", 0.5421, 0.3045, 0.2052], ["O", 0.5218, 0.7853, 0.9186], ["O", 0.5139, 0.8346, 0.7038], ["Si", 0.0897, 0.9452, 0.7385], ["O", 0.8575, 0.4396, 0.1641], ["Si", 0.7729, 0.836, 0.1935], ["O", 0.7895, 0.2513, 0.4515], ["Si", 0.1274, 0.2638, 0.3625], ["O", 0.5644, 0.1927, 0.4323], ["Si", 0.0226, 0.7179, 0.9552], ["Si", 0.0872, 0.6234, 0.1783], ["O", 0.2876, 0.7837, 0.6645], ["O", 0.1217, 0.8038, 0.4274], ["O", 0.4153, 0.6925, 0.297], ["O", 0.5224, 0.0718, 0.2217], ["Si", 0.7706, 0.456, 0.8845], ["Si", 0.2867, 0.0946, 0.3761], ["O", 0.1843, 0.0995, 0.0776], ["O", 0.2033, 0.374, 0.3214], ["O", 0.7583, 0.5243, 0.5321], ["O", 0.9143, 0.0865, 0.381], ["O", 0.7201, 0.1625, 0.2502], ["Si", 0.9258, 0.1618, 0.9273], ["O", 0.3299, 0.422, 0.7412], ["O", 0.8713, 0.9324, 0.5299], ["O", 0.3335, 0.5111, 0.1916], ["O", 0.2089, 0.6933, 0.1967], ["O", 0.3658, 0.1876, 0.305], ["O", 0.8013, 0.1404, 0.8668], ["O", 0.1059, 0.8145, 0.759], ["O", 0.4186, 0.7539, 0.5092], ["O", 0.0588, 0.8523, 0.9871], ["Si", 0.1176, 0.5224, 0.5885], ["Si", 0.7964, 0.6922, 0.811], ["Si", 0.6952, 0.1692, 0.3862], ["O", 0.9045, 0.461, 0.9288], ["O", 0.3923, 0.6967, 0.0727], ["O", 0.7496, 0.3677, 0.779], ["O", 0.6803, 0.9357, 0.1746], ["O", 0.3982, 0.1765, 0.079], ["O", 0.563, 0.4146, 0.4807], ["Si", 0.4124, 0.6958, 0.9389], ["Si", 0.9735, 0.9326, 0.057], ["Si", 0.4382, 0.5078, 0.7732], ["Si", 0.503, 0.7315, 0.3986], ["O", 0.1731, 0.5997, 0.6897], ["O", 0.5851, 0.6314, 0.4372], ["O", 0.1719, 0.0351, 0.8075], ["O", 0.1174, 0.6542, 0.8848], ["O", 0.7244, 0.3915, 0.0026], ["O", 0.1288, 0.5843, 0.4677], ["O", 0.978, 0.5003, 0.6076], ["O", 0.8997, 0.7214, 0.8951], ["O", 0.1974, 0.1777, 0.441], ["O", 0.5435, 0.4231, 0.7708], ["O", 0.0061, 0.6574, 0.0775], ["Si", 0.1658, 0.1747, 0.8157], ["Si", 0.876, 0.587, 0.5784], ["Mg", 0.2457, 0.8677, 0.5157], ["Si", 0.2813, 0.3356, 0.6423], ["O", 0.0861, 0.1899, 0.2514], ["O", 0.4358, 0.5638, 0.8986], ["O", 0.5941, 0.2111, 0.8483], ["O", 0.6006, 0.257, 0.6346], ["O", 0.3889, 0.2904, 0.5641], ["O", 0.7238, 0.5801, 0.8604], ["O", 0.7026, 0.0338, 0.4231], ["Si", 0.5899, 0.852, 0.8187], ["Si", 0.6677, 0.1097, 0.9006], ["O", 0.9532, 0.9781, 0.74], ["O", 0.9262, 0.6744, 0.4831], ["Si", 0.8681, 0.3871, 0.0413], ["Si", 0.8296, 0.9734, 0.4078], ["Si", 0.0515, 0.6862, 0.42], ["Si", 0.2235, 0.4221, 0.1955], ["O", 0.7405, 0.704, 0.1984], ["O", 0.0118, 0.2969, 0.4295], ["O", 0.0259, 0.9747, 0.1769], ["O", 0.7127, 0.7965, 0.8007]]}, "run_times": ["r²SCAN and HSE06 on the channel's crystal in our DFT code (8 atoms): 227 s on 16 vCPUs (AMD EPYC).", "melt, quench and vibrations of the glass with PET-MAD, 6 runs (116 atoms): 1,085 to 1,237 s each on 4 vCPUs (Intel Xeon).", "r²SCAN relaxation of the glass in our DFT code, 6 runs (116 atoms): 180 to 485 s each on 16 vCPUs (AMD EPYC, Intel Xeon).", "levels of the glass in our DFT code, once with HSE06 and twice with dielectric-dependent PBE0, 6 runs (116 atoms): 208 to 313 s each on 16 vCPUs (AMD EPYC).", "melt and quench of the insulator on the channel with PET-MAD, 10 runs (243 atoms): 544 to 1,040 s each on 16 vCPUs (AMD EPYC, Intel Xeon).", "r²SCAN relaxation of the stack in our DFT code, 10 runs (243 atoms): 198 to 669 s each on 16 vCPUs (AMD EPYC, Intel Xeon)."]}